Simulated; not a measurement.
{"material": "amorphous B₄₄N₄₁H₈C₇ at 2.928 g/cm³", "nominal_atomic_percent": {"B": 44.0, "C": 7.0, "H": 8.0, "N": 41.0}, "how_its_cells_were_made": "Learned potentials (NEPs) cooled 6 melts of about 106 atoms (starting temperature 4000 K) at 35 to 560 K/ps, at the stated density. Of several coolings of each, the amorphous one of lowest energy was annealed by the learned potential PET-MAD. The amorphous ones were 6 from NEP89. VASP, in r²SCAN+rVV10 without spin, then relaxed each glass's atoms at 0 K. Springs hindered gas molecules from forming while it was hot. The density is an input. So fast a quench leaves far more dangling bonds than a real film has, and the composition may really crystallise or unmix.", "cell": "Number 4 of 6. One cell's values scatter about the glass's.", "atoms_in_the_cell": {"B": 46, "C": 8, "H": 8, "N": 44}, "structure": {"method": "A learned potential's quench, last relaxed in r²SCAN+rVV10 by our DFT code.", "cubic_cell_side_angstrom": 8.839, "positions_angstrom": {"B": [[8.61, 1.17, 8.42], [1.94, 5.56, 6.89], [7.68, 4.97, 1.4], [7.82, 7.32, 2.3], [2.49, 1.36, 8.35], [1.25, 0.63, 6.46], [3.01, 3.33, 6.05], [0.27, 5.18, 0.17], [1.56, 8.73, 1.42], [1.06, 8.83, 3.92], [3.28, 3.9, 8.29], [1.82, 6.16, 4.4], [5.85, 4.42, 8.51], [4.39, 7.34, 2.38], [3.71, 0.97, 5.6], [8.83, 3.23, 2.62], [7.42, 8.39, 4.39], [2.22, 7.81, 8.06], [0.16, 3.5, 0.23], [8.7, 6.51, 5.6], [5.14, 8.03, 4.78], [8.79, 2.08, 5.08], [4.92, 2.14, 0.1], [4.06, 2.77, 3.83], [6.43, 3.91, 3.47], [2.74, 1.46, 3.14], [6.04, 0.25, 1.38], [0.97, 3.18, 7.36], [0.54, 5.7, 3.11], [8.56, 4.08, 5.0], [6.46, 4.7, 5.94], [2.71, 7.62, 5.72], [3.64, 5.17, 4.88], [2.25, 3.3, 1.65], [6.16, 1.42, 3.47], [6.48, 6.89, 0.2], [6.27, 0.62, 7.51], [7.42, 3.01, 7.24], [7.51, 8.0, 6.96], [2.68, 5.6, 1.75], [5.28, 7.99, 6.99], [5.29, 5.41, 1.79], [6.94, 2.66, 1.17], [4.33, 8.62, 0.32], [8.04, 0.4, 1.98], [4.02, 6.24, 8.67]], "C": [[5.46, 5.74, 5.46], [4.83, 5.74, 4.09], [5.62, 7.01, 5.87], [3.62, 2.36, 8.21], [3.8, 2.14, 6.64], [8.54, 6.08, 7.92], [5.21, 2.49, 6.32], [1.77, 5.57, 0.48]], "H": [[1.4, 7.55, 1.49], [7.67, 1.82, 4.77], [0.58, 1.54, 1.31], [1.46, 3.25, 4.05], [4.58, 5.14, 7.06], [5.32, 3.37, 5.72], [4.13, 0.57, 2.32], [2.73, 7.77, 3.69]], "N": [[4.59, 8.65, 1.82], [6.75, 4.32, 7.3], [6.88, 1.32, 2.08], [4.64, 7.11, 3.69], [2.71, 0.03, 0.15], [6.25, 1.98, 6.82], [1.98, 7.69, 4.37], [6.88, 7.84, 1.36], [4.93, 7.4, 8.41], [4.45, 4.91, 8.06], [7.87, 7.63, 5.56], [8.73, 3.15, 6.29], [2.48, 6.35, 8.23], [5.55, 2.67, 3.66], [4.04, 6.21, 1.46], [3.57, 1.39, 4.28], [5.5, 5.01, 3.07], [5.7, 3.17, 0.57], [1.78, 0.55, 2.73], [7.75, 0.39, 7.59], [7.5, 6.88, 7.94], [0.24, 0.61, 0.96], [7.48, 3.68, 2.24], [1.21, 1.62, 7.66], [0.38, 5.65, 4.57], [2.23, 4.06, 7.08], [3.16, 2.66, 2.49], [1.94, 5.55, 3.01], [7.16, 4.24, 4.77], [6.16, 0.19, 4.26], [4.04, 8.42, 5.87], [8.33, 6.02, 2.2], [1.82, 8.2, 6.79], [0.84, 0.92, 5.15], [2.65, 4.36, 0.75], [7.92, 2.53, 8.72], [0.44, 3.16, 3.99], [6.36, 5.46, 0.75], [5.45, 0.78, 0.05], [3.37, 3.79, 4.79], [0.84, 3.05, 1.52], [2.73, 6.04, 5.68], [8.39, 8.41, 3.23], [0.46, 6.01, 6.82]]}}, "density": {"method": "It's an input.", "g_per_cm3": 2.93}, "pressure": {"method": "The static pressure at that density, in r²SCAN+rVV10 by our DFT code.", "known_error": "It was within 1.5 GPa of VASP's in 19 films. It depends on the quench, and isn't a prediction of a deposited film's stress.", "caution": "Some of these results are doubtful; see the notes after them.", "gpa": 14.4, "notes_on_the_results": {"caution": ["At this density the quenched network is strongly compressed, so the values below aren't those of a film that is free of stress."]}}, "thermal_conductivity": {"method": "Calculated by the harmonic theory of Allen and Feldman, in r²SCAN+rVV10 without spin, by our plane-wave PAW DFT code. That relaxed the cell's atoms again at its volume, to 0.003 eV/Å, and found its force constants by perturbation theory, at 500 eV and the k-point (¼, ¼, ¼). They were interpolated to 4×4×4 wavevectors, with the long-ranged forces of the Born charges. A mode's diffusivity sums its couplings to the others by the heat flux, and we gave that sum's delta function a Gaussian's standard deviation of 2.6 meV, which is four spacings of the lower half of the modes. The modes have Bose–Einstein statistics, and the structure is frozen at every temperature. Anharmonicity, the long free paths of sound waves, any electrons' heat and a film's interfaces are left out.", "known_error": "It failed its check, and can read far too low. For 17 films of silicon nitride, silicon and carbon at room temperature, it gave a median 0.7 of the measured value, and 0.4 to 1.0 for eight in ten. It told them apart no better than one constant does. Hydrogenated silicon came out at a third of the measured value, and a bulk diamond-like carbon at under a tenth. Three carbon films read 0.8 to 1.5 at room temperature, and 0.4 to 0.9 at 100 K.", "cautions": ["Some of these results are doubtful; see the notes after them."], "at_300_k_w_per_m_k": 1.97, "along_x_y_and_z_at_300_k_w_per_m_k": [1.72, 2.06, 2.13], "by_temperature_w_per_m_k": {"100 K": 0.47, "150 K": 0.879, "200 K": 1.29, "250 K": 1.66, "300 K": 1.97, "400 K": 2.44, "500 K": 2.75, "600 K": 2.96}, "notes_on_the_results": {"cautions": ["In this cell, halving or doubling the Gaussian changes the value at 300 K by 10%.", "In this cell, halving or doubling the Gaussian changes the value at 100 K by 34%."]}}, "dielectric_response": {"method": "Perturbation theory in r²SCAN+rVV10 by our DFT code, on a shifted 2×2×2 mesh, with the ions' part from the harmonic modes at Γ. One soft mode can dominate that part in a cell.", "known_error": "These weren't checked against measurements, and defect levels in a quenched cell's gap can inflate them. In 16 cells the electronic constant was a median 7% above that of a method in VASP, and the static one 11%.", "electronic_dielectric_constant": 5.29, "static_dielectric_constant": 9.33, "mean_born_charges_e": {"B": 2.01, "C": -0.21, "H": 0.25, "N": -2.11}}, "run_times": ["r²SCAN+rVV10 relaxation, perturbation theory with a field and Allen–Feldman sums in our DFT code (106 atoms): 311 s on 16 vCPUs (AMD EPYC)."]}